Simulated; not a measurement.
{"material": "amorphous Si₆₆N₂₆C₈ at 2.588 g/cm³", "nominal_atomic_percent": {"C": 8.0, "N": 26.0, "Si": 66.0}, "how_its_cells_were_made": "Learned potentials (NEPs) cooled 6 melts of about 100 atoms (starting temperature 3300 to 4100 K) at 7.5 to 35 K/ps, at the stated density. Of several coolings of each, the amorphous one of lowest energy was annealed by the learned potential PET-MAD. The amorphous ones were 5 from NEP89 and 1 from the NEP fitted to PBEsol. VASP, in r²SCAN+rVV10 without spin, then relaxed each glass's atoms at 0 K. Springs hindered gas molecules from forming while it was hot. The density is an input. So fast a quench leaves far more dangling bonds than a real film has, and the composition may really crystallise or unmix.", "cells": 6, "density": {"method": "It's an input.", "g_per_cm3": 2.59}, "pressure": {"method": "The static pressure at that density, in r²SCAN+rVV10 by our DFT code.", "known_error": "It was within 1.5 GPa of VASP's in 19 films. It depends on the quench, and isn't a prediction of a deposited film's stress.", "gpa": -2.8}, "thermal_conductivity": {"method": "Calculated by the harmonic theory of Allen and Feldman, in r²SCAN+rVV10 without spin, by our plane-wave PAW DFT code. That relaxed each cell's atoms again at its volume, to 0.003 eV/Å, and found its force constants by perturbation theory, at 500 eV and the k-point (¼, ¼, ¼). They were interpolated to 4×4×4 wavevectors, with the long-ranged forces of the Born charges. Those forces are left out in cells 1, 2, 3, 4 and 5, where the filled and empty levels at that k-point, which may be a defect's, lie within 0.5 eV, and the levels there are smeared by 0.05 eV. A mode's diffusivity sums its couplings to the others by the heat flux, and we gave that sum's delta function a Gaussian's standard deviation of 1.3 to 1.4 meV, which is four spacings of the lower half of the modes. The modes have Bose–Einstein statistics, and the structure is frozen at every temperature. Anharmonicity, the long free paths of sound waves, any electrons' heat and a film's interfaces are left out.", "known_error": "It failed its check, and can read far too low. For 17 films of silicon nitride, silicon and carbon at room temperature, it gave a median 0.7 of the measured value, and 0.4 to 1.0 for eight in ten. It told them apart no better than one constant does. Hydrogenated silicon came out at a third of the measured value, and a bulk diamond-like carbon at under a tenth. Three carbon films read 0.8 to 1.5 at room temperature, and 0.4 to 0.9 at 100 K.", "numerical_tests": "In tests on ten networks' cells, more k-points moved the value at 300 K by 1% or less, and the Born charges' forces by up to 3%. Twice the atoms raised silicon's by 11%. VASP's force constants, with our own sum, agreed within about 1% in one cell.", "cautions": ["Some of these results are doubtful; see the notes after them."], "at_300_k_w_per_m_k": 0.894, "its_standard_error_over_the_cells": 0.02, "by_cell_at_300_k_w_per_m_k": {"1": 0.855, "2": 0.893, "3": 0.844, "4": 0.938, "5": 0.918, "6": 0.914}, "thermal_diffusivity_at_300_k_mm2_per_s": 0.473, "by_temperature_w_per_m_k": {"100 K": 0.442, "150 K": 0.636, "200 K": 0.761, "250 K": 0.841, "300 K": 0.894, "400 K": 0.956, "500 K": 0.989, "600 K": 1.01}, "notes_on_the_results": {"cautions": ["In every cell, halving or doubling the Gaussian changes the value at 100 K by 11 to 19%."]}}, "minimum_thermal_conductivity": {"method": "Cahill and Pohl's formula, for comparison, with the speeds of sound from Voigt's averages of VASP's r²SCAN+rVV10 elastic constants. For those a learned potential proposed how the ions follow a strain.", "known_error": "For 17 films, the value at 300 K was a median 0.75 of the measured one, and 0.55 to 1.5 for eight in ten. It told them apart no better than one constant does.", "longitudinal_and_transverse_speeds_km_per_s": [8.48, 5.02], "at_300_k_w_per_m_k": 1.3, "at_high_temperature_w_per_m_k": 1.7}, "thermodynamics": {"method": "Our harmonic sums over the same r²SCAN+rVV10 modes of our DFT code, at constant volume.", "known_error": "They weren't checked against measurements. They leave out anharmonicity, expansion, the glass transition and the configurational entropy.", "heat_capacity_j_per_g_k": {"100 K": 0.232, "150 K": 0.4, "200 K": 0.538, "250 K": 0.646, "300 K": 0.729, "400 K": 0.843, "500 K": 0.912, "600 K": 0.956}, "vibrational_entropy_at_300_k_j_per_k_and_mole_of_atoms": 14.7, "zero_point_energy_mev_per_atom": 85.2}, "vibrations": {"method": "Our sums over the same harmonic r²SCAN+rVV10 modes and Allen–Feldman diffusivities of our DFT code, with the cells pooled. A participation ratio is 1 where all atoms share a mode's energy equally.", "known_error": "They weren't checked against measurements. In four cells of various glasses, VASP's wavenumbers agreed within about 5 cm⁻¹ (root mean square). So small a cell describes the lowest band poorly, and overstates a localised mode's participation ratio.", "columns": ["per cent of the modes", "their mean diffusivity in mm²/s", "per cent of the conductivity at 300 K", "their mean participation ratio at Γ", "per cent of the infrared intensity at Γ, by the Born charges of cell 6"], "by_wavenumber_per_cm": {"0 to 100": [2.1, 2.045, 13.1, 0.19, 0.1], "100 to 200": [14.6, 0.688, 29.9, 0.4, 1.1], "200 to 300": [14.9, 0.611, 25.3, 0.49, 1.4], "300 to 400": [16.7, 0.444, 18.5, 0.46, 3.5], "400 to 500": [16.6, 0.248, 8.9, 0.36, 5.2], "500 to 600": [8.9, 0.16, 2.6, 0.26, 5.2], "600 to 700": [5.5, 0.081, 0.7, 0.15, 9.7], "700 to 800": [6.4, 0.055, 0.4, 0.09, 27.3], "800 to 900": [7.9, 0.069, 0.5, 0.11, 30.4], "900 to 1000": [4.7, 0.054, 0.2, 0.08, 12.5], "1000 to 1100": [1.3, 0.015, 0.0, 0.04, 2.5], "1100 to 1200": [0.2, 0.0, 0.0, 0.02, 0.1], "1200 to 1300": [0.2, 0.001, 0.0, 0.02, 1.0], "1400 to 1500": [0.2, 0.0, 0.0, 0.02, 0.0]}}, "run_times": ["r²SCAN+rVV10 relaxation, perturbation theory and Allen–Feldman sums in our DFT code, 5 runs (100 atoms): 559 to 678 s each on 16 vCPUs (AMD EPYC).", "r²SCAN+rVV10 relaxation, perturbation theory with a field and Allen–Feldman sums in our DFT code (100 atoms): 924 s on 16 vCPUs (AMD EPYC)."]}